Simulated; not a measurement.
{"formula": "NiTa2O6", "space_group": "P4_2/mnm", "property": "sound speeds, the Debye temperature, and rough estimates of the thermal conductivity", "method": {"name": "Christoffel's equation for sound, starting from the crystal as relaxed in r²SCAN", "program": "VASP 6.6.1", "run_in": "r²SCAN", "by_quantity": ["Debye temperature, longitudinal speed of sound, transverse speed of sound: r²SCAN, from the elastic constants"], "in_general": "The elastic constants, from strained cells in the ground state's own method, give the speeds and the Debye temperature. Cahill's model gives the conductivity of a glass, and Slack's formula a rough one for the crystal, with no scattering calculated and the anharmonicity guessed from Poisson's ratio. In our test on 51 measured crystals, with r²SCAN's elastic constants, Slack's was typically off by a factor of 2.6, either way. The ground state's own program gives the stresses. Our own scripts fit the elastic constants to them, and apply the published formulas."}, "values": {"longitudinal_sound_speed_of_a_polycrystal_in_km/s": 6.35, "shear_sound_speed_of_a_polycrystal_in_km/s": 3.38, "Debye_mean_of_the_sound_speeds_in_km/s": 3.69, "highest_sound_speed_in_any_direction_in_km/s": 7.08, "lowest_sound_speed_in_any_direction_in_km/s": 2.34, "acoustic_impedance_of_a_polycrystal_in_MRayl": 53.6, "Debye_temperature_from_the_elastic_constants_in_K": 490, "least_lattice_thermal_conductivity_at_300_K_by_Cahill's_model_in_W/(m_K)": 1.2, "lattice_thermal_conductivity_at_300_K_by_Slack's_formula_in_W/(m_K)": 7.1}, "structure": {"cell": {"a": 4.729, "c": 9.089}, "sites": [["Ni", "2a", 0, 0, 0], ["Ta", "4e", 0, 0, 0.3312], ["O", "4f", 0.3092, 0.3092, 0], ["O", "8j", 0.2973, 0.2973, 0.3263]], "relaxed_in": "r²SCAN", "starting_structure": "a measured one from the Crystallography Open Database"}, "notes_on_the_results": {"notes": ["Sound, from the elastic constants by VASP's r²SCAN: in a polycrystal 6.35 km/s lengthwise and 3.38 in shear, from a bulk modulus of 212 GPa, a shear modulus of 96.3 GPa and a density of 8.44 g/cm³. Its acoustic impedance is 53.6 MRayl.", "The three waves' speeds in km/s are 5.66, 4.84 and 3.30 along a; 6.92, 3.30 and 3.30 along c. Over all directions they range from 2.34 to 7.08.", "Debye temperature: 490 K, from a mean speed of 3.69 km/s, which is over the single crystal's directions and weights the slowest waves most.", "Cahill's model gives 1.20 W/(m K) at 300 K for the conductivity that its lattice would have as a glass, which is roughly the least that it could have.", "Slack's formula gives 7.1 W/(m K) at 300 K, for 18 atoms in the primitive cell and a Grüneisen parameter of 1.79, which is only guessed from Poisson's ratio, 0.30. No scattering of phonons was calculated."]}, "run_times": {"this_calculation": ["The learned potential PET-OMat, finite-difference Hessian to precondition DFT's relaxation, 7 runs (36 atoms): 14 to 18 s each on 4 vCPUs (Intel Xeon), summing to 1.9 min.", "VASP, r²SCAN relaxation in a fixed cell for the elastic constants, 7 runs (36 atoms, 54 k-points, spin-polarised): from 28 min (3 steps) to 1.9 h (6 steps) on 32 vCPUs, summing to 8.3 h.", "Together these used 266 vCPU-hours."]}}